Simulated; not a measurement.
{"molecule": "AlH(NMe3)", "what": "The cross section and rate for the ionisation of hydrido(trimethylamine)aluminium by electrons, with its polarisability, in the gas", "formula": "C3H10AlN", "ligands": {"NMe3": "trimethylamine"}, "about": "Each species is calculated as one molecule in vacuum, in its lowest form found. Molecules are chosen to fill series, and some have never been made.", "series": ["The ions of MH(NMe3), in the gas", "The ions of Al(NMe3)X, in the gas", "The ions of AlHL (L neutral), in the gas", "The ions of AlHₙ(NMe3), in the gas"], "method": {"structure": "The lowest form found of the neutral, a singlet, from starts that the learned potential OrbMol-v2 proposed. It was relaxed in ωB97X-D3(BJ), in PySCF.", "cross_section": "The binary-encounter-Bethe (BEB) model of Kim and Rudd (Phys. Rev. A 50, 3954), a formula with no fitted constant, on the binding and kinetic energies of Hartree–Fock orbitals from PySCF 2.15.1. Those are in def2-TZVP. The level with the largest share (96%) of the orbital that ωB97X-D3(BJ)'s ion lacks is moved to ωB97M-V's vertical ionisation energy, as is any that lies above that, and the others keep Hartree–Fock's energies, which are often too deep. The rates depend strongly on those levels, so they're rougher than the peak. It's the total over all the ions that a collision gives, but leaves out excitation followed by autoionisation. Orbitals of like energies are listed together. Atoms beyond Ne have that basis uncontracted, and SBKJC core potentials, after Huo and Kim (Chem. Phys. Lett. 319, 576). Ionisation from those cores is left out.", "on_G₀W₀'s_levels": "The same sum, on ωB97X-D3(BJ)'s orbitals in that basis, with their binding energies from PySCF's G₀W₀ (density-fitted, by analytic continuation), and with no level moved. Each estimates a band of the photoelectron spectrum, without spin–orbit coupling, though beyond about 20 eV a real band often breaks up into satellites. Levels that DFT puts deeper than 40 eV only keep DFT's energies, and are marked so. A level's make-up is Löwdin's, in the free atoms' orbitals.", "dipole_and_polarisability": "ωB97M-V without its VV10 term, in PySCF, with all electrons in x2c-TZVPPall and diffuse functions. The polarisability is the electronic part alone, from the dipole in small static fields."}, "checks_against_measurements": ["On 13 measured peak cross sections of main-group molecules (etchants, CO2 and halides of Si, Ga, Ge and Sn), BEB on Hartree–Fock's levels is off by a mean of 1.54 Å² (20.6%), and it misses the limits that were set beforehand (20% in values, 50% in their differences, and 85% of those with the right sign). Its mean signed error is -9.8%, and its largest is 3.71 Å². Its differences between related molecules are 38% off, and 10 of the 11 that are clearly not zero have the right sign. On those 13, BEB on G₀W₀'s levels is off by 22.7%, and misses the limits too. On 7 more (alcohols, oxides of nitrogen and C2H2), which are too few to judge, the two are off by 12.5% and 20.6%, or 16.1% and 19.5% with a rough value for SiMe4.", "The rates, and the cross sections away from the peak, aren't checked.", "On 240 measured photoelectron bands up to 20 eV, of 50 small closed-shell molecules with no metal (matched in order), G₀W₀ is off by a mean of 0.24 eV (1.6%) and at most 1.0 eV, which passes the limit of 3% that was set beforehand. On 58 measured first bands of closed shells, many with heavy atoms, G₀W₀ is off by a mean of 0.15 eV (1.3%) and at most 0.5 eV, which passes the limit of 3% that was set beforehand. Radicals' aren't checked.", "On 16 measured polarisabilities (of hydrides, halides, three metallocenes and OsO4), ωB97M-V is off by a mean of 0.31 Å³ (3.6%), which passes the limit of 6% that was set beforehand, as do its trends. It had no case like this one, so this counts as unchecked."], "vertical_ionisation_energy_eV": {"ωB97M-V": 6.58, "PBE0-D3(BJ)": 6.43, "r²SCAN-D4": 6.34, "B2GP-PLYP-D3(BJ)": 6.44, "CCSD(T)": 6.61}, "Hartree–Fock_orbitals_[binding_eV,kinetic_eV,electrons]": [[6.3, 9.7, 2, "moved to the ionisation energy"], [11.0, 25.0, 2], [13.1, 25.0, 2], [14.7, 35.3, 4], [15.0, 29.6, 2], [15.9, 27.8, 4], [18.1, 31.1, 4], [19.1, 26.1, 2], [23.1, 38.2, 2], [26.8, 36.9, 4], [34.7, 46.4, 2], [306.9, 435.9, 6], [425.0, 601.9, 2]], "BEB_cross_section_Å²": {"8 eV": 0.988, "10 eV": 2.22, "12 eV": 3.26, "15 eV": 4.74, "20 eV": 7.63, "30 eV": 11.7, "50 eV": 14.5, "70 eV": 14.8, "100 eV": 14.0, "200 eV": 10.7, "500 eV": 6.09, "1000 eV": 3.65}, "its_peak": {"eV": 64, "Å²": 14.8}, "BEB_rate_coefficient_for_Maxwellian_electrons_m³_per_s": {"kT = 2 eV": {"value": 2.4e-15, "with_the_methods'_highest_and_lowest_ionisation_energies": [2.3e-15, 2.8e-15]}, "kT = 3 eV": {"value": 9.8e-15, "with_the_methods'_highest_and_lowest_ionisation_energies": [9.6e-15, 1.1e-14]}, "kT = 5 eV": {"value": 3.7e-14, "with_the_methods'_highest_and_lowest_ionisation_energies": [3.7e-14, 4.1e-14]}, "kT = 10 eV": {"value": 1.3e-13, "with_the_methods'_highest_and_lowest_ionisation_energies": [1.3e-13, 1.4e-13]}}, "on_G₀W₀'s_levels": {"G₀W₀_levels_[binding_eV,kinetic_eV,electrons,make-up]": [[6.6, 10.8, 2, "42% Al 3p, 39% Al 3s"], [10.2, 28.6, 2, "41% H 1s, 32% N 2p"], [12.2, 22.2, 2, "36% H 1s, 31% Al 3s"], [13.8, 35.4, 4, "52% C 2p, 30% H 1s"], [14.1, 30.7, 2, "57% C 2p, 40% H 1s"], [15.0, 28.4, 4, "60% C 2p, 35% H 1s"], [16.9, 32.1, 4, "49% C 2p, 22% H 1s"], [17.4, 25.8, 2, "45% C 2p, 27% N 2p"], [20.7, 39.2, 2, "36% H 1s, 24% C 2s"], [23.8, 38.0, 4, "46% C 2s, 30% H 1s"], [29.7, 47.2, 2, "44% N 2s, 25% C 2s"], [280.8, 435.5, 6, "99% C 1s", "DFT's"], [393.8, 601.4, 2, "100% N 1s", "DFT's"]], "BEB_cross_section_Å²": {"8 eV": 0.876, "10 eV": 2.05, "12 eV": 3.17, "15 eV": 4.92, "20 eV": 8.3, "30 eV": 12.8, "50 eV": 15.9, "70 eV": 16.1, "100 eV": 15.2, "200 eV": 11.5, "500 eV": 6.55, "1000 eV": 3.93}, "its_peak": {"eV": 62, "Å²": 16.2}, "BEB_rate_coefficient_for_Maxwellian_electrons_m³_per_s": {"kT = 2 eV": 2.2e-15, "kT = 3 eV": 9.7e-15, "kT = 5 eV": 3.9e-14, "kT = 10 eV": 1.5e-13}, "agreement": "Its first level, at 6.65 eV, is 1% above ωB97M-V's vertical ionisation energy. Its peak is 9% above that on Hartree–Fock's levels, and its rate at kT = 3 eV is 1% below theirs."}, "in_ωB97M-V": {"dipole_moment_D": 4.85, "mean_polarisability_Å³": 14.9}, "atoms_in_ωB97X-D3(BJ)_Å": "Al 0.000 0.000 0.000; H -1.622 -0.084 -0.395; C -1.534 1.387 2.145; N -0.550 1.790 1.132; C -1.128 2.752 0.185; C 0.649 2.351 1.772; H -2.429 0.996 1.643; H -1.810 2.237 2.796; H -1.104 0.590 2.772; H -2.034 2.321 -0.260; H -0.401 2.951 -0.619; H -1.372 3.708 0.683; H 0.400 3.259 2.352; H 1.094 1.600 2.439; H 1.392 2.601 1.001", "run_times": ["ωB97X-D3(BJ) relaxations of a neutral species, with its vibrations, and its single points in four functionals and with spin–orbit coupling, and its ions at that structure, its Hartree–Fock orbitals and its dipole in small fields, in PySCF (15 atoms): 618 s on 4 vCPUs (AMD EPYC).", "ωB97X-D3(BJ) single points of a neutral and its cation, with the neutral's Hartree–Fock orbitals and G0W0 levels, in PySCF (15 atoms): 56 s on 4 vCPUs (Intel Xeon)."]}